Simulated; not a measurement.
{"formula": "Ni3Cu2Al", "space_group": "P-3m1", "property": "relaxed structure and formation energy", "method": {"name": "r²SCAN", "program": "dft", "known_error": "On magnetic metals in our tests, it missed measured formation enthalpies by 0.08 eV per atom and volumes by 2% on average. Its competing phases and elements may have used any of our builds. Put on one zero, their energies agreed within 0.13 meV per atom in nine of ten, but about one magnetic run in fifty ended in another state."}, "notes": ["A learned potential took the relaxation's first steps, and DFT finished it. No distortion of lower symmetry was looked for, except any that an order of spins or orbitals brings, so the crystal may be unstable against one.", "The hull is built from a list of measured and predicted phases of these elements, in the same method. Most of those were relaxed by a learned potential and then loosely by DFT, which in a few left the potential's cell as it was.", "In our tests the cohesive energies of 22 transition metals missed by 0.4 eV per atom on average, and a compound carries its elements' errors in proportion.", "The states at the Fermi level are averaged over about 0.1 eV.", "A label such as Cu1 counts that element's sites, in the structure's order.", "The formation energy is relative to ferromagnetic fcc Ni, fcc Cu and fcc Al.", "Our list of phases has no other structure of this formula, so none was compared."], "caution": "Some of these results are doubtful; see the notes after them.", "structure": {"cell": {"a": 5.002, "c": 6.169}, "sites": [["Ni", "6i", 0.1649, 0.8351, 0.333], ["Cu", "1a", 0, 0, 0], ["Cu", "3e", 0.5, 0, 0], ["Al", "2d", "1/3", "2/3", 0.6513]], "relaxed_in": "r²SCAN", "before_relaxation": {"source": "a calculated one from the Alexandria database", "space_group": "P-3m1", "cell": {"a": 5.061, "c": 6.244}, "sites": [["Ni", "6i", 0.165, 0.835, 0.3327], ["Cu", "1a", 0, 0, 0], ["Cu", "3e", 0.5, 0, 0], ["Al", "2d", "1/3", "2/3", 0.6504]]}}, "values": {"formation_energy_eV_per_atom": -0.234, "energy_above_hull_meV_per_atom": 48, "cohesive_energy_eV_per_atom": 4.46, "band_gap_eV": 0.0, "states_at_fermi_level_per_eV_per_atom": 0.59, "unenhanced_sommerfeld_coefficient_mJ_per_K2_per_mol_of_atoms": 1.39, "density_g_per_cm3": 8.2, "volume_Å3_per_atom": 11.14, "magnetic_order": "ferromagnetic", "kind_of_order_is_decided_in_this_method": false, "net_moment_μB_per_formula_unit": 0.56, "dimensions_of_bonding": 3, "is_polar": false, "nearest_neighbours_Å": {"Ni–Al": 2.45, "Cu–Cu": 2.5}, "neighbours": {"Ni": "3 Al (1 at 2.45 and 2 at 2.50 Å), 6 Ni (2 at 2.47, 2 at 2.51 and 2 at 2.53 Å) and 3 Cu (1 at 2.50 and 2 at 2.52 Å) [cuboctahedron]", "Cu1": "6 Cu at 2.50 Å and 6 Ni at 2.50 Å [cuboctahedron]", "Cu2": "6 Cu at 2.50 Å, 4 Ni at 2.52 Å and 2 Al at 2.59 Å [cuboctahedron]", "Al": "9 Ni (3 at 2.45 and 6 at 2.50 Å) and 3 Cu at 2.59 Å [cuboctahedron]"}, "shortest_distances_of_other_pairs_Å": {"Al–Al": 3.44}, "lowest_mixture_of_other_formulas": [{"formula": "Ni3Al", "space_group": "Pm-3m", "share_of_atoms": 0.667, "formation_energy_eV_per_atom": -0.424, "structure_is_from": "the Materials Project"}, {"formula": "Cu", "share_of_atoms": 0.333}], "energy_above_that_mixture_meV_per_atom": 48}, "notes_on_the_results": {"notes": ["The relaxed crystal is itself among the listed phases, one from Alexandria.", "The magnetic order is undecided, since the lowest states are too close to rank with confidence. DFT often gives a metal weak moments that the real one lacks, so this one's may not be real."]}, "run_times": {"relaxation_and_ground_state": ["The learned potential PET-OMat, first guess at the structure, which DFT may not use (12 atoms): 9 s on 4 vCPUs (Intel Xeon).", "r²SCAN single point, 4 runs (12 atoms): from 13 s (100 k-points, spin-polarised) to 44 s (288 k-points, spin-polarised, light settings) on 4 vCPUs (Intel Xeon), summing to 1.8 min.", "r²SCAN single point, 12 runs (spin-polarised): from 10 s (12 atoms, 800 k-points) to 55 s (24 atoms, 400 k-points) on 16 vCPUs, summing to 4.7 min.", "r²SCAN relaxation (12 atoms, 288 k-points, spin-polarised, 5 steps): 15 s on 16 vCPUs (Intel Xeon).", "r²SCAN single point with band energies (12 atoms, 800 k-points, bands at 195 k-points, spin-polarised): 16 s on 16 vCPUs (AMD EPYC).", "Together these used 90 vCPU-minutes."]}}